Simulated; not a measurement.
{"formula": "Rb4U3NpO12", "space_group": "I4/mmm", "property": "magnetic ground state among collinear orders", "method": {"name": "r²SCAN+U (U = 1 eV on uranium)", "program": "dft", "known_error": "On oxides and halides of Ce and uranium we have tested it on only two measured magnets, which are too few to give its error."}, "notes": ["The moments are spins alone, and a site's is that within a sphere whose radius is about 0.4 of its atom's shortest bond.", "A label such as U2 counts that element's sites, in the structure's order.", "The values with spin–orbit coupling rest on a further run, with no atom moved and the spins started along c. All the others leave it out. A small change in an actinide's spin doesn't show that the coupling matters little.", "A partly filled 5f shell has several states in r²SCAN, and a calculation can end in one that is up to 0.1 eV per atom above the lowest, with another gap and another ranking of the magnetic orders. An order of the 5f electrons can distort a crystal far more here than it really does: in our tests it strained a cubic one by 3.5%.", "The moments on uranium and neptunium are the spins alone, without the orbital moment, which opposes the spin and is usually as large or larger. The real moments on uranium and neptunium, and their order, may be quite different, or they may vanish.", "r²SCAN puts the filled 5f levels of neptunium too high and the empty ones too low, so the real gap may be much wider than r²SCAN's, as it was by 1.5 to 2 eV in our tests of three dioxides.", "With spin–orbit coupling a gap in r²SCAN+U is usually too narrow, so it needn't be nearer the real one than the gap without."], "caution": "Some of these results are doubtful; see the notes after them.", "structure": {"cell": {"a": 8.662, "c": 8.687}, "sites": [["Rb", "8f", 0.25, 0.25, 0.25], ["U", "2a", 0, 0, 0], ["U", "4c", 0, 0.5, 0], ["Np", "2b", 0, 0, 0.5], ["O", "4d", 0, 0.5, 0.25], ["O", "4e", 0, 0, 0.2389], ["O", "8i", 0.2558, 0, 0], ["O", "8j", 0.2564, 0.5, 0]], "relaxed_in": "r²SCAN+U (U = 1 eV on uranium)", "starting_structure": "a calculated one from the Alexandria database"}, "values": {"magnetic_order": "antiferromagnetic", "kind_of_order_is_decided_in_this_method": true, "net_moment_μB_per_formula_unit": 0.0, "site_moments_μB": {"U2": [0.92, -0.92], "U1": [0.89, -0.89], "Np": [1.84, -1.84], "O4": [0.03, -0.03]}, "with_spin_orbit": {"sizes_of_spin_moments_μB": {"U": 0.85, "Np": 1.68}}, "without_it_on_the_same_k_points": {"sizes_of_spin_moments_μB": {"U": 0.91, "Np": 1.84}}, "list_of_orders_from_another_structure_or_filling": [{"order": "the ground state's order (spins opposed in all of the U1–U2 pairs at 4.33 Å, all of the Np–U2 pairs at 4.33 Å and all of the U2–U2 pairs at 4.34 Å)", "energy_meV_per_magnetic_atom": -13.3}, {"order": "spins opposed in all of the U1–U2 pairs at 4.33 Å, all of the Np–U2 pairs at 4.33 Å and none of the U2–U2 pairs at 4.34 Å", "energy_meV_per_magnetic_atom": -11.5}, {"order": "spins opposed in none of the U1–U2 pairs at 4.33 Å, all of the Np–U2 pairs at 4.33 Å and all of the U2–U2 pairs at 4.34 Å", "energy_meV_per_magnetic_atom": -8.9}, {"order": "Np opposed to U (spins opposed in none of the U1–U2 pairs at 4.33 Å, all of the Np–U2 pairs at 4.33 Å and none of the U2–U2 pairs at 4.34 Å)", "energy_meV_per_magnetic_atom": -5.8}, {"order": "parallel spins", "energy_meV_per_magnetic_atom": 0}]}, "ground_state": {"method": "r²SCAN+U", "program": "dft", "energy_above_hull_meV_per_atom": 12}, "notes_on_the_results": {"notes": ["By their coarse meshes of k-points, the list's energies can be several meV off.", "The runs in the list of orders had another structure, spin state or filling of the orbitals than the ground state, so their energies don't measure the coupling of its spins.", "The crystal's relaxation began in space group Im-3m with 20 atoms in the primitive cell, and didn't keep that symmetry.", "Spins are opposed in all of the Np–U2 pairs at 4.33 Å and in all of the U1–U2 pairs at 4.33 Å. The spins form alternating (111) layers, 2.5 Å apart. The pairs that O bridges at over 140° are Np–O–U at 4.34 Å (179 to 180°), all opposed; and U–O–U at 4.34 Å (180°), all opposed.", "This is the lowest state found from 23 collinear starts. The list's distances and energies, per U or Np atom, are from rougher runs with fewer k-points, on one structure close to the final one. With the two compared states relaxed and with the full k-points, this state lies 13.5 meV per U or Np atom below parallel spins. The list leaves out further states, from −7.2 up.", "The starting structure's symmetry leaves electrons in a partly filled degenerate level, so strains that split it were tried too, and led to this state.", "Parallel spins gain 127 meV per U or Np atom on leaving the crystal's symmetry, under which the electrons share a degenerate level's orbitals equally. That comes from filling some of those orbitals rather than others, together with the distortion, and mostly from the filling if the atoms hardly move. The comparison of the orders allows for it.", "Spin–orbit coupling, which the search of orders leaves out, splits an f shell's levels by itself, so the real crystal may gain nothing by distorting.", "The electrons with a U may settle in several states, and this is the lowest that a search found in this cell.", "The ground state's band edges weren't searched for again with spin–orbit coupling, so its gap with that may be too wide."]}}